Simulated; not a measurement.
{"formula": "Sc4BiSb2As", "space_group": "P2/m", "property": "relaxed structure and formation energy", "method": {"name": "r²SCAN", "program": "dft", "known_error": "On compounds other than oxides and halides in our tests, it missed measured formation enthalpies by 0.06 eV per atom and volumes by 1.6% on average. Its competing phases and elements may have used any of our builds. Put on one zero, their energies agreed within 0.13 meV per atom in nine of ten, but about one magnetic run in fifty ended in another state."}, "notes": ["A learned potential took the relaxation's first steps, and DFT finished it. No distortion of lower symmetry was looked for, except any that an order of spins or orbitals brings, so the crystal may be unstable against one.", "The values with spin–orbit coupling rest on a further run, with no atom moved. All the others leave it out.", "The hull is built from a list of measured and predicted phases of these elements, in the same method. Most of those were relaxed by a learned potential and then loosely by DFT, which in a few left the potential's cell as it was.", "In our tests the cohesive energies of 22 transition metals missed by 0.4 eV per atom on average, and a compound carries its elements' errors in proportion.", "Without spin–orbit coupling, which lowers free atoms of Tl, Pb, Bi and Po, the cohesive energy is too high.", "The states at the Fermi level are averaged over about 0.1 eV.", "A label such as Sc1 counts that element's sites, in the structure's order.", "Our list of phases has no other structure of this formula, so none was compared."], "structure": {"cell": {"a": 7.116, "b": 4.1, "c": 7.147, "beta": 109.3}, "sites": [["Sc", "2m", 0.2382, 0, 0.7343], ["Sc", "2n", 0.2465, 0.5, 0.2619], ["Bi", "1a", 0, 0, 0], ["Sb", "1e", 0.5, 0.5, 0], ["Sb", "1g", 0.5, 0, 0.5], ["As", "1f", 0, 0.5, 0.5]], "relaxed_in": "r²SCAN", "before_relaxation": {"source": "a calculated one from the Alexandria database", "space_group": "P2/m", "cell": {"a": 7.13, "b": 4.097, "c": 7.171, "beta": 109.2}, "sites": [["Sc", "2m", 0.2376, 0, 0.7331], ["Sc", "2n", 0.2467, 0.5, 0.2631], ["Bi", "1a", 0, 0, 0], ["Sb", "1e", 0.5, 0.5, 0], ["Sb", "1g", 0.5, 0, 0.5], ["As", "1f", 0, 0.5, 0.5]]}}, "values": {"formation_energy_eV_per_atom": -1.134, "energy_above_hull_meV_per_atom": 39, "cohesive_energy_eV_per_atom": 4.43, "band_gap_eV": 0.0, "states_at_fermi_level_per_eV_per_atom": 0.14, "unenhanced_sommerfeld_coefficient_mJ_per_K2_per_mol_of_atoms": 0.34, "density_g_per_cm3": 5.97, "volume_Å3_per_atom": 24.6, "magnetic_order": "none", "formation_energy_with_spin_orbit_eV_per_atom": -1.129, "band_gap_with_spin_orbit_eV": 0.0, "states_at_fermi_level_with_spin_orbit_per_eV_per_atom": 0.14, "dimensions_of_bonding": 3, "is_polar": false, "nearest_neighbours_Å": {"Sc–As": 2.82, "Sc–Sb": 2.88, "Sc–Bi": 2.93}, "neighbours": {"Sc1": "2 As at 2.83 Å, 3 Sb (1 at 2.89 and 2 at 2.99 Å) and 1 Bi at 2.93 Å", "Sc2": "1 As at 2.82 Å, 3 Sb (2 at 2.88 and 1 at 3.00 Å) and 2 Bi at 2.93 Å", "Bi": "6 Sc at 2.93 Å [octahedron, angles 86 to 94°]", "Sb1": "6 Sc (4 at 2.99 and 2 at 3.00 Å) [octahedron, angles 87 to 93°]", "Sb2": "6 Sc (4 at 2.88 and 2 at 2.89 Å) [octahedron, angles 87 to 93°]", "As": "6 Sc (2 at 2.82 and 4 at 2.83 Å) [AsSc₆ octahedron]"}, "shortest_distances_of_other_pairs_Å": {"Sc–Sc": 3.9}, "lowest_mixture_of_other_formulas": [{"formula": "Sc2BiSb", "space_group": "P6_3/mmc", "share_of_atoms": 0.5, "formation_energy_eV_per_atom": -0.99, "structure_is_by_analogy": true}, {"formula": "ScAs", "space_group": "Fm-3m", "share_of_atoms": 0.25, "formation_energy_eV_per_atom": -1.593, "structure_is_from": "the Materials Project"}, {"formula": "ScSb", "space_group": "Fm-3m", "share_of_atoms": 0.25, "formation_energy_eV_per_atom": -1.121, "structure_is_from": "the Materials Project"}], "energy_above_that_mixture_meV_per_atom": 39}, "notes_on_the_results": {"notes": ["The formation energy is relative to hcp Sc (ferromagnetic in r²SCAN, unlike the real metal; the moments lower that metal by about 40 meV per Sc atom), rhombohedral Bi, rhombohedral Sb and black As (not its usual form).", "No lower state came from starting with parallel spins.", "Its electrons could fill whole bands, but these overlap the next by at least 1.28 eV."]}, "run_times": {"relaxation_and_ground_state": ["The learned potential PET-MAD, first guess at the structure, which DFT may not use (8 atoms): 14 s on 4 vCPUs (AMD EPYC).", "r²SCAN single point, 4 runs (8 atoms): from 12 s (54 k-points, spin-polarised) to 26 s (168 k-points, spin-polarised, light settings) on 4 vCPUs (AMD EPYC), summing to 77 s.", "r²SCAN single point (8 atoms, 420 k-points): 10 s on 16 vCPUs (AMD EPYC).", "r²SCAN relaxation (8 atoms, 224 k-points, 4 steps): 10 s on 16 vCPUs (AMD EPYC).", "r²SCAN single point with band energies (8 atoms, 240 k-points, bands at 324 k-points): 13 s on 16 vCPUs (AMD EPYC).", "r²SCAN single point with density of states (8 atoms, 96 k-points, 768-point k-mesh for the density of states): 10 s on 16 vCPUs (AMD EPYC).", "r²SCAN+SOC single point with density of states (8 atoms, 96 k-points, 768-point k-mesh for the density of states): 36 s on 16 vCPUs (AMD EPYC).", "Together these used 27 vCPU-minutes."]}}